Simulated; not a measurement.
{"formula": "BaSrTeS", "space_group": "R3m", "property": "electronic permittivity and Born charges", "method": {"name": "HSE06 perturbation theory, with the ions held, on the structure from r²SCAN+rVV10", "program": "dft", "known_error": "In our tests of HSE06 on 19 crystals without moments, the electronic permittivity was typically 2% from the measured one, and at worst 35% too low."}, "notes": ["The indices and the reflectance, at normal incidence, hold well below the gap and above the vibrations, and the polarisability is by Clausius and Mossotti's relation. A single permittivity is a mean over directions, and the single index and the reflectance follow from the mean electronic permittivity. The principal indices are listed lowest first, and the birefringence is their spread.", "Tensors have x along a and y in the plane of a and b, and a Born tensor is that of the atom at its site's listed position, with a row for each direction of the field.", "The structure's stability wasn't tested in HSE06.", "The values leave out spin–orbit coupling.", "The remaining notes are on the crystal's structure and ground state.", "The gap in r²SCAN+rVV10 is typically 20 to 30% too narrow, by our tests.", "With spin–orbit coupling a gap in r²SCAN+rVV10 is usually too narrow, so it needn't be nearer the real one than the gap without."], "caution": "Some of these results are doubtful; see the notes after them.", "values": {"electronic_permittivity": 4.88, "refractive_index": 2.21, "principal_refractive_indices": [2.203, 2.214, 2.214], "birefringence": 0.011, "reflectance_below_the_gap": 0.142, "electronic_polarisability_Å3_per_formula_unit": 18.7, "electronic_permittivity_tensor": [[4.9, 0, 0], [0, 4.9, 0], [0, 0, 4.85]], "born_charges_e": [{"site": "Ba", "mean": 2.55, "tensor": [[2.51, 0, 0], [0, 2.51, 0], [0, 0, 2.62]]}, {"site": "Sr", "mean": 2.39, "tensor": [[2.39, 0, 0], [0, 2.39, 0], [0, 0, 2.38]]}, {"site": "Te", "mean": -2.3, "tensor": [[-2.29, 0, 0], [0, -2.29, 0], [0, 0, -2.32]]}, {"site": "S", "mean": -2.64, "tensor": [[-2.61, 0, 0], [0, -2.61, 0], [0, 0, -2.68]]}]}, "structure": {"cell": {"a": 4.596, "c": 22.72}, "sites": [["Ba", "3a", 0, 0, 0], ["Sr", "3a", 0, 0, 0.4846], ["Te", "3a", 0, 0, 0.2372], ["S", "3a", 0, 0, 0.7459]], "relaxed_in": "r²SCAN+rVV10", "starting_structure": "a calculated one from the Alexandria database"}, "ground_state": {"method": "r²SCAN+rVV10", "program": "dft", "energy_above_hull_meV_per_atom": 75, "magnetic_order": "none"}, "notes_on_the_results": {"notes": ["Those differ slightly, which adds to the error of any difference between the runs, and can by itself fail a check.", "The field's k-mesh was a little too coarse. So HSE06's response is corrected by two thirds of the change that r²SCAN shows from that mesh to a converged one, since HSE06's electronic permittivity changed by about that share in our tests. Uncorrected, the mean electronic permittivity is 4.78."]}, "run_times": {"this_property": ["HSE06 single point (4 atoms, 32 k-points): 8 s on 16 vCPUs (Intel Xeon).", "HSE06 DFPT permittivity and Born charges with their ground state (4 atoms, 32 k-points): 2.2 min on 16 vCPUs (Intel Xeon).", "r²SCAN DFPT permittivity and Born charges with their ground state (4 atoms, 32 k-points): 37 s on 4 vCPUs (Intel Xeon).", "r²SCAN DFPT permittivity and Born charges with their ground state (4 atoms, 108 k-points, further k-points of its own for the field's response): 42 s on 4 vCPUs (Intel Xeon).", "Together these used 42 vCPU-minutes."]}}